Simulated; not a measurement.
{"formula": "FrInO2", "space_group": "I-42d", "property": "refractive index and optical absorption", "method": {"name": "r²SCAN by independent particles, moved to HSE06's gap, without excitons, local fields, phonons or spin–orbit coupling", "program": "dft", "known_error": "In our tests on 54 crystals with direct gaps over 1.2 eV, it missed the refractive index measured below the gap by 3% on average, while Abbe numbers were about a quarter too high, and absorption near the edge was often only half the measured."}, "notes": ["The onsets share the error of HSE06's gap. In our tests on 31 oxides and halides of Zn, Cd, Ga, In, Ge, Sn or Sb, HSE06's gap was nearly always narrower than the measured one, by 0.55 eV on average.", "The remaining notes are on the crystal's structure and ground state.", "Nearly all the compounds of Fr from which the hull is built are copies of like elements' compounds, so a missing competing phase is likelier than usual.", "The gap of an oxide of Zn, Cd, In or tetravalent Sn in r²SCAN is often half the real one."], "values": {"refractive_index_at_long_wavelengths": 1.89, "electronic_permittivity": 3.56, "refractive_index_at_589_nm": 1.95, "refractive_index_at_589_nm_by_polarisation": {"across c": 1.96, "along c": 1.93}, "birefringence_at_long_wavelengths": 0.036, "birefringence_at_589_nm": 0.035, "abbe_number": 17, "onset_of_direct_absorption_at_1_per_μm_eV": 3.15, "onset_above_band_gap_eV": 0.05, "onset_of_direct_absorption_at_10_per_μm_eV": 3.86, "direct_absorption_at_589_nm_per_μm": 0, "efficiency_of_an_ideal_solar_cell_0.5_μm_thick_by_direct_absorption_percent": 3.1}, "structure": {"cell": {"a": 6.4, "c": 8.552}, "sites": [["Fr", "4a", 0, 0, 0], ["In", "4b", 0, 0, 0.5], ["O", "8d", 0.3848, 0.25, 0.125]], "relaxed_in": "r²SCAN", "starting_structure": "a guess, made by putting other elements into another crystal's structure, with its cell estimated from like compounds, by learned potentials and a fit to DFT's volumes"}, "ground_state": {"method": "r²SCAN", "program": "dft", "energy_above_hull_meV_per_atom": 1, "magnetic_order": "none"}, "notes_on_the_results": {"notes": ["Every transition is moved up by 0.86 eV, which makes the least direct gap 3.09 eV, as in HSE06. That is also its band gap.", "The transition across r²SCAN's least direct gap, at Γ, is allowed: its Kane energy 2|p|²/m is 1.65 eV, as a mean over polarisations (0.00 across c and 4.9 along c). Another strong transition lies only 0.13 eV higher, and isn't counted.", "Some polarisation reaches 1 per μm at 3.10 eV, and at 3.23 eV all of them do, a spread of 0.13 eV. By axis, it is first reached at 3.23 eV across c and 3.10 eV along c.", "Up to 10 eV, the mean ε₂, smoothed by 0.1 eV, has peaks of 2.5 at 5.4 eV, 2.3 at 8.3 eV and 3.0 at 9.1 eV.", "Sunlight (AM1.5G) offers 1.4 mA/cm² above the band gap of 3.09 eV, of which a film 500 nm thick on a mirror, with no reflection at its front, absorbs 1.2. With only the radiative loss of a perfect absorber with that gap, a film's efficiency would be 3.1%."]}, "run_times": {"this_property": ["HSE06 single point with band energies (8 atoms, 75 k-points, bands at 4 k-points): 40 s on 16 vCPUs (Intel Xeon).", "r²SCAN single point with independent-particle optics, 2 runs (8 atoms, 5×5×5 k-mesh): 8 s (1 k-point for the optics, 14 empty bands) and 46 s (34 empty bands, k·p interpolation between the k-points) on 4 vCPUs (AMD EPYC).", "Together these used 14 vCPU-minutes."]}}